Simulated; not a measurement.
{"formula": "Pd8Al2Sn", "space_group": "C2/m", "property": "plasma frequency and Fermi velocity", "method": {"name": "r²SCAN", "program": "The DFT code and BoltzTraP2 26.3.1", "known_error": "In our tests on 28 metals, its plasma frequencies missed the measured ones by 13% in the median and were mostly too high, most of all in the magnets Fe and FeSn, at 1.7 and 2.6 times the measured."}, "notes": ["BoltzTraP2 interpolated the bands from 2646 irreducible k-points. The sums over the Fermi surface are at 300 K, without spin–orbit coupling. The plasma frequency is Drude's, unscreened. All electrons are taken to have one mean free path λ, which isn't calculated. Correlations that make electrons heavier are left out."], "values": {"plasma_frequency_eV": 5.39, "rms_fermi_velocity_1e5_m_per_s": 6.61, "resistivity_times_mean_free_path_1e-16_ohm_m2": 12.2, "lowest_plasma_frequency_eV": 4.97, "highest_plasma_frequency_eV": 6.06, "resistivity_times_mean_free_path_along_best_axis_1e-16_ohm_m2": 10.1, "resistivity_times_mean_free_path_along_worst_axis_1e-16_ohm_m2": 15.0}, "structure": {"cell": {"a": 13.809, "b": 4.075, "c": 6.263, "beta": 108.93}, "sites": [["Pd", "4i", 0.1039, 0, 0.4724], ["Pd", "4i", 0.178, 0, 0.9345], ["Pd", "4i", 0.336, 0, 0.7619], ["Pd", "4i", 0.4611, 0, 0.265], ["Al", "4i", 0.2882, 0, 0.3377], ["Sn", "2a", 0, 0, 0]], "relaxed_in": "r²SCAN", "starting_structure": "a calculated one from the Alexandria database"}, "ground_state": {"method": "r²SCAN", "program": "dft", "energy_above_hull_meV_per_atom": 34, "magnetic_order": "none"}, "notes_on_the_results": {"notes": ["The plasma frequency is 6.06 eV at 2° from c, 5.07 along b and 4.97 at 2° from the normal to the bc plane, with a root mean square of 5.39. On their own k-mesh, these sums have 0.39 states per eV and atom at the Fermi level.", "The resistivity times λ is 10.1 × 10⁻¹⁶ Ω m² along c, 12.6 along b and 15.0 normal to the bc plane, with a harmonic mean of 12.2."]}, "run_times": {"this_property": ["r²SCAN single point with band energies, 9 runs (11 atoms, 300 k-points): from 12 s (bands at 128 k-points) to 29 s (bands at 947 k-points) on 16 vCPUs (AMD EPYC), summing to 3.3 min.", "BoltzTraP2, band interpolation and Boltzmann transport, 4 runs (11 atoms, 5 bands): from 6 s (128 irreducible k-points) to 43 s (2,646 irreducible k-points) on 4 vCPUs (AMD EPYC), summing to 66 s.", "Together these used 57 vCPU-minutes."]}}